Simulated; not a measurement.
{"formula": "YCoSn2", "space_group": "Immm", "property": "orbital make-up of the electronic states", "method": {"name": "r²SCAN, with Löwdin's projections of the states", "program": "our DFT code", "known_error": "In our tests on 61 crystals, our DFT code and VASP agreed within 0.05 eV on a centre and 1 point on a share nine times in ten, but another choice of orbitals often changes a share by 10 to 60% of itself, and typically moves a centre by 0.1 eV, or by 0.3 for an early metal's d and 0.7 for a metal's p."}, "notes": ["Our DFT code projects the states on free atoms' orbitals, made orthogonal by Löwdin's method, and our own script averages over energy, so counts and shares are approximate.", "A shell's centre is the mean energy of the middle 80% of its filled states, over all its element's atoms, and its marks are the means around their 10% and 90% points. Its count includes its share of the bonds, so a formally empty shell has one too.", "Energies are from the Fermi level, and states are counted down to −12 eV, or −17 for Y 4d, Sn 5s and Sn 5p. A shell may have gaps between its marks, so its centre is a mean and needn't be a level. Weight in a distant band can pull a mark far out, and the centre too.", "Densities of states are of both spins, and are converged to about 5%, except beside narrow peaks and in dips. Those at the Fermi level are averaged over about 0.1 eV, so beside a steep edge they take in its tail.", "The rest of the states lies in shells that aren't named, such as most elements' outer s, or in no orbital, as between the atoms. Most metals' empty p shells aren't projected on, so their neighbours' counts and shares take in part of that weight.", "The d shell of Y is wide enough to take in part of the neighbours' states, so its weight in the filled states and at the Fermi level can be too high.", "These states are calculated without spin–orbit coupling, which would split Sn 5p.", "The remaining notes are on the crystal's structure and ground state.", "r²SCAN puts the magnetic metals Cr, Fe and Co too low in energy beside many of their compounds, so one that has been made can seem unstable, most of all where that element is among its competing phases."], "values": {"filled_shells": {"Y 4d": {"electrons_per_atom": 2.2, "centre_eV": -2.32, "lower_mark_eV": -7.2, "upper_mark_eV": -0.4}, "Co 3d": {"electrons_per_atom": 8.1, "centre_eV": -1.26, "lower_mark_eV": -2.6, "upper_mark_eV": -0.5}, "Sn 5s": {"electrons_per_atom": 1.4, "centre_eV": -7.63, "lower_mark_eV": -9.9, "upper_mark_eV": -3.4}, "Sn 5p": {"electrons_per_atom": 2.8, "centre_eV": -2.98, "lower_mark_eV": -6.7, "upper_mark_eV": -0.9}}, "states_at_the_fermi_level_per_eV_per_atom": 0.41, "mean_states_per_eV_per_atom_in_ranges_from_the_fermi_level": {"−1.5 to 0 eV": 1.3, "−0.3 to 0 eV": 0.65, "0 to 0.3 eV": 0.4, "0 to 1.5 eV": 0.41}, "shares_at_the_fermi_level_percent": {"Co 3d": 46, "Y 4d": 24, "Sn 5p": 21, "Sn 5s": 3, "the rest": 5}, "states_at_the_fermi_level_per_eV_per_atom_of_its_element": {"Y 4d": 0.4, "Co 3d": 0.77, "Sn 5s": 0.025, "Sn 5p": 0.17}}, "structure": {"cell": {"a": 4.438, "b": 9.277, "c": 16.638}, "sites": [["Y", "4g", 0, 0.2308, 0], ["Y", "4i", 0, 0, 0.2097], ["Co", "8l", 0, 0.2512, 0.3535], ["Sn", "4i", 0, 0, 0.4137], ["Sn", "4j", 0.5, 0, 0.0835], ["Sn", "8l", 0, 0.3335, 0.1968]], "relaxed_in": "r²SCAN", "starting_structure": "a calculated one from the Alexandria database"}, "ground_state": {"method": "r²SCAN", "program": "our DFT code", "energy_above_hull_meV_per_atom": 80, "magnetic_order": "none"}, "notes_on_the_results": {"notes": ["Within 1.5 eV of the Fermi level the density of states, per eV and atom and averaged over about 0.1 eV, is highest (2.32) at −1.00 eV. It stays above half of that from −1.33 to −0.58 eV. Within 1.5 eV of the Fermi level it is lowest (0.33) at +1.15 eV."]}, "run_times": {"this_property": ["Our DFT code, r²SCAN single point with density of states (16 atoms, 8×8×8 k-mesh, 15×15×15 k-mesh for the density of states): 4.0 min on 16 vCPUs (Intel Xeon)."]}}